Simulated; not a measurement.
{"formula": "Cs4SnO4", "space_group": "P2_1/c", "property": "spin–orbit splittings at the band edges", "method": {"name": "r²SCAN with spin–orbit coupling", "program": "dft", "known_error": "In our tests on 11 semiconductors with no atom heavier than tellurium, r²SCAN's split-off energies were typically 5% under the measured ones (in Carrier and Wei, arXiv:cond-mat/0403409), while its gaps are usually too narrow, and its spin splittings have had only one test against measurement (Sakano et al., arXiv:1205.3005)."}, "notes": ["The bands, and so the gap, were made self-consistent with spin–orbit coupling, with no atom moved.", "The crystal has an inversion, which with time reversal keeps every level twofold, so no band's spins are split.", "Coordinates of k are in the reciprocal axes of the conventional cell.", "The remaining notes are on the crystal's structure and ground state.", "The gap in r²SCAN+rVV10 is typically 20 to 30% too narrow, by our tests."], "values": {"r²SCAN_gap_without_the_coupling_eV": 3.26, "r²SCAN_gap_with_the_coupling_eV": 3.26, "valence_top_at": "zone-boundary point k = (0, 0.5, 0.5)", "conduction_bottom_at": "Γ", "valence_spin_splitting_meV": 0, "valence_spin_splitting_coefficient_α_eV_Å": 0, "conduction_spin_splitting_meV": 0, "conduction_spin_splitting_coefficient_α_eV_Å": 0}, "structure": {"cell": {"a": 11.756, "b": 7.211, "c": 11.526, "beta": 111.82}, "sites": [["Cs", "4e", 0.068, 0.078, 0.2108], ["Cs", "4e", 0.1549, 0.6171, 0.0744], ["Cs", "4e", 0.3753, 0.6722, 0.8933], ["Cs", "4e", 0.4184, 0.1767, 0.7869], ["Sn", "4e", 0.2387, 0.1208, 0.9885], ["O", "4e", 0.0812, 0.2251, 0.9802], ["O", "4e", 0.2068, 0.5171, 0.3315], ["O", "4e", 0.3166, 0.5368, 0.6379], ["O", "4e", 0.3508, 0.1692, 0.5005]], "relaxed_in": "r²SCAN+rVV10", "starting_structure": "a measured one from the Crystallography Open Database"}, "ground_state": {"method": "r²SCAN+rVV10", "program": "dft", "energy_above_hull_meV_per_atom": 0, "magnetic_order": "none"}, "notes_on_the_results": {"notes": ["Without the coupling, neither edge is a threefold level that lies clear of the other bands, so no split-off energy is given.", "The remaining notes are on the crystal's structure and ground state.", "An estimate puts this formula's other structure higher. It rests on a stored DFT result in the DFT code's r²SCAN, shifted by a fit to the scale of the DFT code's r²SCAN+rVV10. Only the shift depends on a structure that a learned potential relaxed."]}, "run_times": {"this_property": ["r²SCAN single point (36 atoms, 12 k-points): 22 s on 4 vCPUs (Intel Xeon).", "r²SCAN single point (36 atoms, 48 k-points): 17 s on 16 vCPUs (AMD EPYC).", "r²SCAN single point with band energies, 2 runs (36 atoms, 12 k-points): 15 s (bands at 22 k-points) and 34 s (bands at 50 k-points) on 16 vCPUs (AMD EPYC).", "r²SCAN+SOC single point with band energies (36 atoms, 12 k-points, with a search for the band edges over many further k-points): 54 s on 16 vCPUs (AMD EPYC).", "Together these used 33 vCPU-minutes."]}}